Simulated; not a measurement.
{"formula": "WSe2", "space_group": "P6_3/mmc", "property": "a dopant's or impurity's charge states, levels and formation energy", "of": {"defect": "Cu on W's site"}, "series": ["Guests on W's site in WSe2 (P6_3/mmc)", "Cu on W's site in different crystals"], "results": {"r²SCAN+rVV10": {"method": {"name": "r²SCAN+rVV10 supercell at one k-point, searched from several starting structures in PBEsol, corrected for its size, and set against HSE06's band edges, with the energies of the states that are stable or nearly so from a larger supercell of 114 atoms at four k-points", "program": "VASP 6.6.1 for the supercells and the alignment of the band edges, and our DFT code for the host's permittivities, gap in HSE06 and competing phases, with our own scripts for the search, the relaxations and the size correction", "known_error": "As it's run here, against 45 measured levels of 3d metals on a site (19 in Si or Ge), this method was 0.21 eV off on average, or 17% of the gap (101% at worst), and mostly too high, where guessing mid-gap is 24% off. Any that it didn't find in the gap (8) count as at its edge. That missed our pass mark, since it often mistook the change from one guest to another. As it's run here, 30 levels of 3d metals were 0.19 eV from measured ones on average, or 22% of their mean depth, and mostly too high. Any that it didn't find in the gap (1) count as at its edge. The tests of the method as it's run here weren't blind: the calculation, and our rules for which values count, were refined after results on those cases had been seen, though nothing was fitted to them. With earlier builds and no larger supercell, a blind test passed our mark on 28 levels of Ti to Cu, nearly all in tetrahedral semiconductors, whose depths were 0.18 eV from measured ones on average (21% of the mean depth), though both in gaps of over 3.5 eV were 0.8 eV too high. Formation energies were checked only for 8 interstitial 3d metals in Si, and were 0.43 eV (16%) from measured ones on average, and mostly too low.", "formation_energies": "They are VASP's, all raised by 0.01 eV, which is our DFT code's difference from it on single points at a charge of −1, each with its own elements. That is because VASP's PAW files here are lighter."}, "values": {"host_band_gap_in_HSE06_eV": 1.5, "stable_charges": [1, 0, -1, -2], "transition_levels": [{"charges": "+1/0", "above_valence_band_eV": 0.13, "below_conduction_band_eV": 1.38}, {"charges": "0/-1", "above_valence_band_eV": 0.6, "below_conduction_band_eV": 0.9}, {"charges": "-1/-2", "above_valence_band_eV": 1.07, "below_conduction_band_eV": 0.43}], "formation_energy_with_fermi_level_at_valence_band_top_eV": {"+1": 3.07, "0": 3.19, "-1": 3.8, "-2": 4.87, "-3": 6.4, "-4": 8.39}, "formation_energy_with_fermi_level_in_mid_gap_eV": 3.05, "growth_for_these_energies": {"favours_the_defect": "most", "chemical_potentials_from_elements_at_0_K_eV": {"Cu": -0.31, "W": -1.7}, "in_equilibrium_with": ["solid CuSe₂ from the Materials Project"]}, "capture_of_a_carrier": {"charge_before": 0, "captures": "electron", "zero_phonon_line_eV": 0.9, "relaxation_energy_eV": 0.07, "mean_phonon_energy_meV": null, "huang_rhys_factor": null, "classical_barrier_to_nonradiative_capture_eV": null, "emission_peak_if_radiative_eV": 0.83, "emission_width_at_300_K_eV": 0.14}}, "bader_charges": {"method": "Bader's partition of r²SCAN+rVV10's density in our DFT code, on VASP's structures and spins, in units of e. They are usually much smaller than formal charges.", "by_the_cell's_charge": {"+1": {"guest": 0.5, "atom_that_it_replaces": 1.18, "nearest_neighbours": [{"element": "Se", "count": 5, "mean_charge": -0.46, "in_the_perfect_crystal": -0.59}]}, "0": {"guest": 0.48, "atom_that_it_replaces": 1.18, "nearest_neighbours": [{"element": "Se", "count": 5, "mean_charge": -0.51, "in_the_perfect_crystal": -0.59}]}, "−1": {"guest": 0.49, "atom_that_it_replaces": 1.18, "nearest_neighbours": [{"element": "Se", "count": 5, "mean_charge": -0.56, "in_the_perfect_crystal": -0.59}]}, "−2": {"guest": 0.49, "atom_that_it_replaces": 1.18, "nearest_neighbours": [{"element": "Se", "count": 5, "mean_charge": -0.6, "in_the_perfect_crystal": -0.59}]}}}, "second_code": {"method": "Our DFT code repeated the stable states in r²SCAN+rVV10 as single points on VASP's structures and spins, with its own PAW files and its own energies of the elements. It then searched each for a lower electronic state, with the spin free and the atoms held. The structures, the band edges, any change in a larger supercell and any hydrogen-like estimate are taken from the first calculation, so those aren't checked.", "levels_above_valence_band": {"(+1/0)": {"VASP_eV": 0.13, "dft_eV": 0.12, "difference_as_percent_of_the_gap": -0.3}, "(0/−1)": {"VASP_eV": 0.6, "dft_eV": 0.61, "difference_as_percent_of_the_gap": 0.2}, "(−1/−2)": {"VASP_eV": 1.07, "dft_eV": 1.07, "difference_as_percent_of_the_gap": 0.4}}, "formation_energy_from_the_elements_in_mid_gap": {"VASP_eV": 4.42, "dft_eV": 4.44, "difference_as_percent": 0.3}, "search_by_charge": {"+1": "It found no state more than 0.05 eV lower.", "0": "It found no state more than 0.05 eV lower.", "−1": "It found no state more than 0.05 eV lower.", "−2": "It found no state more than 0.05 eV lower."}}, "g0w0": {"method": "Our DFT code ran G₀W₀ from r²SCAN, without spin–orbit coupling, on the host's own cell, with a k-mesh of 5×5×2, and on the defect's closed shells, with the supercell's 54 sites and one k-point. A closed shell's quasiparticle gives the level with the atoms held, and our own code corrects that for the cell's size, taking its charge as a point. It also adds the change that treating the layers as dielectric slabs makes to r²SCAN+rVV10's level in that cell. VASP's energy of the relaxation that follows is added where an electron leaves, and subtracted where one arrives. A level that takes several electrons at once is the mean of its steps. These levels weren't converged in the cell's size or checked against measurements, and a d or f level can depend strongly on the functional from which G₀W₀ starts.", "host's_gap_eV": 1.48, "levels": {"(+1/0)": {"r²SCAN+rVV10's_level_as_percent_of_HSE06's_gap": 8, "G₀W₀'s_level_above_its_valence_band_eV": 0.03, "as_percent_of_its_gap": 2, "steps": [{"from_charge": 1, "to_charge": 0, "G₀W₀'s_level_with_the_atoms_held_eV": 0.27, "r²SCAN+rVV10's_relaxation_energy_eV": 0.09, "change_in_a_larger_supercell_eV": -0.15}]}}}}, "HSE06": {"method": {"name": "HSE06 supercell at one k-point, with the atoms relaxed from where r²SCAN+rVV10 left them after a search in PBEsol, and also from where the other hybrid did, and corrected for its size, with r²SCAN+rVV10's changes of energy in a larger supercell of 114 atoms at four k-points", "program": "Our DFT code, after the semilocal runs in VASP 6.6.1, with our own scripts for the search, the relaxations and the size correction", "known_error": "As it's run here, against 45 measured levels of 3d metals on a site (19 in Si or Ge), this method was 0.18 eV off on average, or 16% of the gap (101% at worst), where guessing mid-gap is 24% off. Any that it didn't find in the gap (7) count as at its edge. That missed our pass mark, since it often mistook the change from one guest to another. As it's run here, 30 levels of 3d metals were 0.18 eV from measured ones on average, or 21% of their mean depth. Any that it didn't find in the gap (5) count as at its edge. The tests of the method as it's run here weren't blind: the calculation, and our rules for which values count, were refined after results on those cases had been seen, though nothing was fitted to them."}, "values": {"host_band_gap_eV": 1.51, "stable_charges": [1, 0, -1, -2, -3], "transition_levels": [{"charges": "+1/0", "above_valence_band_eV": 0.03, "below_conduction_band_eV": 1.49}, {"charges": "0/-1", "above_valence_band_eV": 0.51, "below_conduction_band_eV": 1.01}, {"charges": "-1/-2", "above_valence_band_eV": 1.0, "below_conduction_band_eV": 0.51}, {"charges": "-2/-3", "above_valence_band_eV": 1.51, "below_conduction_band_eV": 0.0}], "capture_of_a_carrier": {"charge_before": -2, "captures": "hole", "zero_phonon_line_eV": 1.0, "relaxation_energy_eV": 0.03, "mean_phonon_energy_meV": null, "huang_rhys_factor": null, "classical_barrier_to_nonradiative_capture_eV": null, "emission_peak_if_radiative_eV": 0.97, "emission_width_at_300_K_eV": 0.09}}}, "DD-RSH-CAM": {"method": {"name": "DD-RSH-CAM supercell at one k-point, with the atoms relaxed from where r²SCAN+rVV10 left them after a search in PBEsol, and also from where the other hybrid did, and corrected for its size, with r²SCAN+rVV10's changes of energy in a larger supercell of 114 atoms at four k-points", "program": "Our DFT code, after the semilocal runs in VASP 6.6.1, with our own scripts for the search, the relaxations and the size correction", "known_error": "As it's run here, against 42 measured levels of 3d metals on a site (19 in Si or Ge), this method was 0.23 eV off on average, or 19% of the gap (89% at worst), where guessing mid-gap is 24% off. Any that it didn't find in the gap (7) count as at its edge. That missed our pass mark, since it often mistook the change from one guest to another. It gave no value for 3 more. As it's run here, 27 levels of 3d metals were 0.44 eV from measured ones on average, or 51% of their mean depth. We count that as a miss. Any that it didn't find in the gap (7) count as at its edge. It gave no value for 3 more, which may be the harder ones. The tests of the method as it's run here weren't blind: the calculation, and our rules for which values count, were refined after results on those cases had been seen, though nothing was fitted to them."}, "values": {"host_band_gap_eV": 1.51, "stable_charges": [0, -1, -2, -3], "transition_levels": [{"charges": "0/-1", "above_valence_band_eV": 0.49, "below_conduction_band_eV": 1.02}, {"charges": "-1/-2", "above_valence_band_eV": 0.96, "below_conduction_band_eV": 0.55}, {"charges": "-2/-3", "above_valence_band_eV": 1.48, "below_conduction_band_eV": 0.03}], "capture_of_a_carrier": {"charge_before": -2, "captures": "hole", "zero_phonon_line_eV": 0.96, "relaxation_energy_eV": 0.01, "mean_phonon_energy_meV": null, "huang_rhys_factor": null, "classical_barrier_to_nonradiative_capture_eV": null, "emission_peak_if_radiative_eV": 0.95, "emission_width_at_300_K_eV": 0.06}}}}, "agreement": "The functionals r²SCAN+rVV10, HSE06 and DD-RSH-CAM agree that this defect can turn negative (an acceptor level), but not on whether it can also turn positive (a donor level): in r²SCAN+rVV10 it is stable at a charge of +1, 0, −1 and −2; in HSE06 at +1, 0, −1, −2 and −3; in DD-RSH-CAM at 0, −1, −2 and −3. A level counts here however deep it is, and needn't dope the crystal. Of the levels that can be compared, (0/−1) differs most: r²SCAN+rVV10, HSE06 and DD-RSH-CAM put it 40%, 34% and 32% of the way up their gaps, and differ by 8% of the gap. These results aren't independent: the hybrids start from r²SCAN+rVV10's structures and spins, or from each other's, and try no other charge, and r²SCAN+rVV10 takes HSE06's band edges.", "formation_energy_from_the_elements_in_mid_gap": {"about": "The guest comes from its element at 0 K, and any atom that it replaces returns to its own, so no compound limits their chemical potentials. The Fermi level is in the middle of HSE06's gap, and each method has its own lowest charge there. The elements have r²SCAN's structures and magnetic orders in each method, but for weak moments and moves worth under 0.05 eV, and any change that r²SCAN found in a larger supercell is added in each. Unless it's noted otherwise, the r²SCAN and rev-vdW-DF2 values are VASP's, shifted by our DFT code's difference from it on single points in r²SCAN. The HSE06 value comes from the same code and supercells as its levels, with no dispersion forces. The rev-vdW-DF2 value comes from single points in VASP on r²SCAN's structures and spins, at each charge within 0.5 eV of the lowest in r²SCAN. HSE06's and rev-vdW-DF2's formation energies haven't been checked against measurements. HSE06's value rests on elemental W, and a hybrid is poorly suited to a metal with partly filled d bands.", "r²SCAN+rVV10": {"program": "VASP, shifted towards our DFT code", "charge": -1, "energy_eV": 4.44}, "HSE06": {"program": "our DFT code", "charge": -1, "energy_eV": 4.66, "by_charge_with_fermi_level_at_valence_band_top_eV": {"+1": 4.89, "0": 4.91, "−1": 5.42, "−2": 6.42, "−3": 7.93}}, "rev-vdW-DF2": {"program": "VASP, shifted towards our DFT code", "charge": -1, "energy_eV": 4.31}, "agreement": {"on_the_sign": "they agree", "spread_eV": 0.35, "spread_as_percent_of_the_mean_size": 8}}, "explaining_quantities": {"about": "These are for the first supercell, and the charges that came out stable, except those whose energy is only an estimate. Each functional relaxes from the last one's structure, and stops once it's predicted to gain under 8 meV more (16 in r²SCAN, after its first step), so distances may be a few hundredths of an Å off its own minimum, or still the last one's. One k-point can split bonds that should be equal, by as much as 6% for a soft centre in a narrow gap, and so a splitting of that size doesn't show a real distortion. A guest's move off its site may be false too. Orbitals are Kohn–Sham ones at the supercell's one k-point, which misses the band edges, and count from that functional's own valence-band top with no correction for the cell's charge, so they aren't transition levels. The nearest atoms needn't all be bonded.", "host_band_edges_on_r²SCAN+rVV10's_structure_with_the_mean_potentials_aligned": {"r²SCAN+rVV10": {"valence_band_top_eV": 0.0, "conduction_band_bottom_eV": 1.12}, "HSE06": {"valence_band_top_eV": -0.2, "conduction_band_bottom_eV": 1.3}}, "host_static_permittivity_in_r²SCAN_principal_values": [6.3, 14.6, 14.6], "r²SCAN+rVV10": {"moments_and_shares": "within VASP's atomic spheres", "nearest_atoms_of_the_replaced_atom_Å": {"Se": [2.52, 2.52, 2.53, 2.53, 2.53, 2.53]}, "by_charge": {"+1": {"nearest_atoms_Å": {"Se": [2.34, 2.38, 2.43, 2.47, 2.65, 3.05]}, "guest_off_its_site_Å": 0.36, "largest_move_of_a_host_atom_Å": 0.21, "the_cell's_moment_μB": 0, "highest_filled_orbital": {"eV": -0.25, "percent_on_the_guest": 1}, "lowest_empty_orbital": {"eV": 0.0, "percent_on_the_guest": 20}}, "0": {"nearest_atoms_Å": {"Se": [2.38, 2.4, 2.41, 2.42, 2.56], "W": [2.99]}, "guest_off_its_site_Å": 0.53, "largest_move_of_a_host_atom_Å": 0.26, "the_cell's_moment_μB": 1, "moment_on_the_guest_μB": 0.15, "highest_filled_orbital": {"eV": 0.1, "percent_on_the_guest": 13}, "lowest_empty_orbital": {"eV": 0.34, "percent_on_the_guest": 12}}, "-1": {"no_atom_moved_in_this_functional": true, "nearest_atoms_Å": {"Se": [2.37, 2.41, 2.44, 2.46, 2.54], "W": [2.96]}, "guest_off_its_site_Å": 0.55, "largest_move_of_a_host_atom_Å": 0.3, "the_cell's_moment_μB": 2, "moment_on_the_guest_μB": 0.28, "highest_filled_orbital": {"eV": 0.44, "percent_on_the_guest": 12}, "lowest_empty_orbital": {"eV": 0.69, "percent_on_the_guest": 8}}, "-2": {"no_atom_moved_in_this_functional": true, "nearest_atoms_Å": {"Se": [2.38, 2.41, 2.42, 2.44, 2.62], "W": [2.93, 2.94]}, "guest_off_its_site_Å": 0.56, "largest_move_of_a_host_atom_Å": 0.26, "the_cell's_moment_μB": 3, "moment_on_the_guest_μB": 0.36, "highest_filled_orbital": {"eV": 0.81, "percent_on_the_guest": 6}, "lowest_empty_orbital": {"eV": 1.11, "percent_on_the_guest": 7}}}}, "HSE06": {"moments_and_shares": "Hirshfeld's and Voronoi's, in our DFT code", "nearest_atoms_of_the_replaced_atom_Å": {"Se": [2.52, 2.52, 2.52, 2.52, 2.52, 2.52]}, "by_charge": {"+1": {"nearest_atoms_Å": {"Se": [2.34, 2.38, 2.42, 2.45, 2.67, 3.05]}, "guest_off_its_site_Å": 0.36, "largest_move_of_a_host_atom_Å": 0.2, "the_cell's_moment_μB": 0, "highest_filled_orbital": {"eV": -0.29, "percent_on_the_guest": 1}, "lowest_empty_orbital": {"eV": 0.34, "percent_on_the_guest": 13}}, "0": {"nearest_atoms_Å": {"Se": [2.41, 2.42, 2.42, 2.45, 2.57], "W": [3.0]}, "guest_off_its_site_Å": 0.5, "largest_move_of_a_host_atom_Å": 0.22, "the_cell's_moment_μB": 1, "moment_on_the_guest_μB": 0.28, "highest_filled_orbital": {"eV": -0.08, "percent_on_the_guest": 4}, "lowest_empty_orbital": {"eV": 0.68, "percent_on_the_guest": 6}}, "-1": {"nearest_atoms_Å": {"Se": [2.39, 2.43, 2.44, 2.44, 2.6], "W": [2.99]}, "guest_off_its_site_Å": 0.49, "largest_move_of_a_host_atom_Å": 0.22, "the_cell's_moment_μB": 2, "moment_on_the_guest_μB": 0.38, "highest_filled_orbital": {"eV": 0.35, "percent_on_the_guest": 6}, "lowest_empty_orbital": {"eV": 1.12, "percent_on_the_guest": 3}}, "-2": {"nearest_atoms_Å": {"Se": [2.39, 2.42, 2.42, 2.44, 2.66], "W": [2.98]}, "guest_off_its_site_Å": 0.49, "largest_move_of_a_host_atom_Å": 0.18, "the_cell's_moment_μB": 3, "moment_on_the_guest_μB": 0.41, "highest_filled_orbital": {"eV": 0.81, "percent_on_the_guest": 4}, "lowest_empty_orbital": {"eV": 1.59, "percent_on_the_guest": 5}}, "-3": {"nearest_atoms_Å": {"Se": [2.39, 2.4, 2.4, 2.42, 2.65], "W": [2.93, 2.96]}, "guest_off_its_site_Å": 0.57, "largest_move_of_a_host_atom_Å": 0.24, "the_cell's_moment_μB": 2, "moment_on_the_guest_μB": 0.39, "highest_filled_orbital": {"eV": 1.21, "percent_on_the_guest": 3}, "lowest_empty_orbital": {"eV": 1.83, "percent_on_the_guest": 6}}}}, "DD-RSH-CAM": {"moments_and_shares": "Hirshfeld's and Voronoi's, in our DFT code", "nearest_atoms_of_the_replaced_atom_Å": {"Se": [2.52, 2.52, 2.52, 2.52, 2.52, 2.52]}, "by_charge": {"0": {"nearest_atoms_Å": {"Se": [2.43, 2.47, 2.47, 2.5, 2.7, 2.99]}, "guest_off_its_site_Å": 0.32, "largest_move_of_a_host_atom_Å": 0.17, "the_cell's_moment_μB": 1, "moment_on_the_guest_μB": 0.54, "highest_filled_orbital": {"eV": -0.11, "percent_on_the_guest": 4}, "lowest_empty_orbital": {"eV": 0.65, "percent_on_the_guest": 3}}, "-1": {"nearest_atoms_Å": {"Se": [2.43, 2.44, 2.45, 2.47, 2.7, 2.99]}, "guest_off_its_site_Å": 0.36, "largest_move_of_a_host_atom_Å": 0.14, "the_cell's_moment_μB": 2, "moment_on_the_guest_μB": 0.58, "highest_filled_orbital": {"eV": 0.29, "percent_on_the_guest": 3}, "lowest_empty_orbital": {"eV": 1.06, "percent_on_the_guest": 4}}, "-2": {"nearest_atoms_Å": {"Se": [2.43, 2.45, 2.46, 2.46, 2.77, 2.89]}, "guest_off_its_site_Å": 0.32, "largest_move_of_a_host_atom_Å": 0.14, "the_cell's_moment_μB": 3, "moment_on_the_guest_μB": 0.61, "highest_filled_orbital": {"eV": 0.74, "percent_on_the_guest": 3}, "lowest_empty_orbital": {"eV": 1.53, "percent_on_the_guest": 3}}, "-3": {"nearest_atoms_Å": {"Se": [2.42, 2.44, 2.46, 2.46, 2.76, 2.84]}, "guest_off_its_site_Å": 0.35, "largest_move_of_a_host_atom_Å": 0.14, "the_cell's_moment_μB": 2, "moment_on_the_guest_μB": 0.61, "highest_filled_orbital": {"eV": 1.12, "percent_on_the_guest": 2}, "lowest_empty_orbital": {"eV": 1.78, "percent_on_the_guest": 3}}}}}, "structure": {"host": {"relaxed_in": "r²SCAN+rVV10", "relaxed_by": "our DFT code", "cell": {"a": 3.3, "c": 13.151}, "sites": [["W", "2c", "1/3", "2/3", 0.25], ["Se", "4f", "1/3", "2/3", 0.6234]], "starting_structure": "a measured one from the Crystallography Open Database"}, "defect_in_r²SCAN+rVV10": {"supercell_vectors_Å": [[9.9, 0.0, 0.0], [4.95, 8.574, 0.0], [0.0, 0.0, 13.151]], "the_16_nearest_atoms_from_the_guest_by_charge_Å": {"+1": [["Se", -1.71, -0.6, -1.49], ["Se", -1.63, -0.53, 1.65], ["Se", 1.64, -0.67, 1.67], ["Se", 1.74, -0.75, -1.58], ["Se", -0.09, 2.25, -1.41], ["Se", -0.11, 2.41, 1.87], ["W", -1.74, -2.57, 0.11], ["W", 1.7, -2.66, 0.09], ["W", 3.36, 0.26, 0.11], ["W", -3.46, 0.36, 0.12], ["W", 1.54, 3.28, 0.17], ["W", -1.79, 3.31, 0.18], ["Se", -0.06, -3.48, -1.54], ["Se", -0.05, -3.45, 1.76], ["Se", 3.17, 2.22, -1.49], ["Se", 3.19, 2.2, 1.76]], "0": [["Se", -1.61, -0.37, 1.71], ["Se", -1.8, -0.53, -1.5], ["Se", 1.62, -0.42, 1.73], ["Se", 1.79, -0.59, -1.52], ["Se", -0.03, 2.26, -1.21], ["W", -1.74, -2.42, 0.19], ["W", 1.73, -2.45, 0.16], ["Se", -0.05, 2.56, 2.03], ["W", 3.41, 0.46, 0.23], ["W", -3.45, 0.49, 0.21], ["Se", -0.02, -3.33, -1.45], ["Se", -0.01, -3.27, 1.84], ["W", 1.62, 3.41, 0.32], ["W", -1.71, 3.41, 0.32], ["Se", 3.23, 2.39, -1.38], ["Se", -3.29, 2.41, -1.4]], "-1": [["Se", -1.77, -0.51, -1.48], ["Se", 1.64, -0.4, 1.73], ["Se", 1.82, -0.53, -1.53], ["Se", -1.66, -0.4, 1.77], ["Se", 0.01, 2.24, -1.2], ["W", -1.72, -2.41, 0.18], ["W", 1.75, -2.39, 0.17], ["Se", -0.01, 2.55, 2.01], ["W", 3.43, 0.49, 0.19], ["W", -3.42, 0.51, 0.22], ["Se", 0.02, -3.3, -1.45], ["Se", 0.02, -3.25, 1.83], ["W", 1.67, 3.41, 0.29], ["W", -1.65, 3.43, 0.31], ["Se", -3.25, 2.43, -1.4], ["Se", 3.29, 2.43, -1.41]], "-2": [["Se", -1.78, -0.45, -1.5], ["Se", 1.79, -0.5, -1.54], ["Se", -1.65, -0.36, 1.73], ["Se", 1.65, -0.39, 1.75], ["Se", -0.02, 2.3, -1.24], ["W", 1.71, -2.38, 0.16], ["W", -1.73, -2.38, 0.17], ["Se", -0.03, 2.58, 1.98], ["W", 3.42, 0.46, 0.18], ["W", -3.46, 0.52, 0.18], ["Se", -0.01, -3.29, -1.47], ["Se", -0.01, -3.25, 1.82], ["W", 1.61, 3.48, 0.26], ["W", -1.69, 3.46, 0.28], ["Se", 3.23, 2.43, -1.41], ["Se", -3.29, 2.46, -1.43]]}}}, "notes": {"on all the methods": ["Charges from +1 to −4 were calculated, in a supercell of 54 atoms whose images lie 9.9 Å apart. There, at one mean-value k-point, away from Γ, VASP relaxed 77 defect structures with PBEsol, and then, with r²SCAN+rVV10, the best at each charge that the defect held. A relaxation stops, often at its first step in the second functional, once it is predicted to gain under 4 meV more in the first or 8 meV in the second (16 after its first step), and that gain is counted. One that runs out of steps may have up to 50 meV left. The size correction (after Kumagai and Oba) uses a static permittivity of 6.4 to 14.6 by axis. That correction takes the crystal as uniform, and served for the search's comparisons of sites, structures and spins in PBEsol and r²SCAN+rVV10, and for relaxation energies. For the formation energies and levels it was then replaced, in each functional and supercell, by a like correction for a Gaussian charge in a stack of dielectric slabs, one for each layer, with 0.7 Å of vacuum between them and the same overall permittivities. That includes a dipole across the nearest gap between layers, whose size was matched to the far atoms' potentials. None of the tests against measurements used the slabs. Of the structures in PBEsol, 48 began from random distortions, at charges of +1, 0, −1, −2, −3 and −4. Where PBEsol left other forms near the best there, the lowest few were relaxed in r²SCAN+rVV10 too. That stage found no clearly lower state that is counted. Since the first supercell's size can decide between close structures, seven more of them, at charges of +1, 0 and −1, were relaxed in r²SCAN+rVV10 in a larger one too. No clearly lower state came of that.", "Only the nearest neighbours are listed, so longer bonds may be left out.", "Every value leaves out spin–orbit coupling, which in r²SCAN+rVV10 narrows the host's gap by 0.08 eV (7%).", "The host was relaxed with its symmetry kept. On a coarser k-mesh that both codes took, VASP's gap with the supercell's PAW files differs from our DFT code's in HSE06 by +0.019 eV (+1.3%), and in DD-RSH-CAM by +0.040 eV (+2.7%).", "DD-RSH-CAM's share of exact exchange comes from the electronic permittivity in r²SCAN, and wasn't made self-consistent. Fitted to the screening in the random-phase approximation on r²SCAN's bands, its inverse range is 1.36 Å⁻¹.", "The search can still miss a lower structure. In 91 settled defects of a random sample, twelve further random starting structures at each charge that they held lowered the least energy at some Fermi level by over 0.1 eV in 11, in r²SCAN's first supercell. The median of those falls was 0.4 eV (17% of the gap), and the largest 1.9 eV. Counting unstable charges too, 27 of 424 states fell by over 0.1 eV. This record's values include no such further random structures.", "To scale any error here, 0.1 eV is 6.7% of this crystal's gap in HSE06. The tests and other runs of ours that the methods' notes cite mostly used earlier builds of the programs."], "on r²SCAN+rVV10": ["Aligned by the mean electrostatic potential, HSE06's valence-band top lies 0.20 eV below r²SCAN+rVV10's, and its conduction-band bottom 0.18 eV above r²SCAN+rVV10's, whose gap is 1.12 eV with the supercell's settings. Unless it is said below, a deep level stays put while those edges move, so its depth changes by that edge's shift.", "With r²SCAN+rVV10, VASP also relaxed the states that are stable or nearly so in a larger supercell, of 114 atoms whose images lie 14.4 Å apart, and corrected them likewise. That changed their energies by +0.27 eV at +1, +0.12 eV at 0, +0.05 eV at −1, +0.03 eV at −2 and −0.04 eV at −3. In that cell they and the perfect crystal were last relaxed with four k-points in place of one, which by itself changed their energies by up to 0.01 eV. The results include those changes, while the structures and the relaxation that follows a capture are the first cell's. Any other charge takes the change of the nearest one that was repeated. Counting from the valence-band top, the first cell alone gave (+1/0) at 0.28 eV; (0/−1) at 0.67 eV; (−1/−2) at 1.09 eV. A still larger cell might move (+1/0) by up to as much again, either way.", "At a charge of −2, with three unpaired electrons and 71% of the atoms' spin on one Cu, five W and one Se, it has 5 Se at 2.38 to 2.62 Å, where W had 6 Se at 2.53 Å (of which 1 Se is now 3.25 Å away), and lies 0.6 Å off the site. At a charge of −1, with two unpaired electrons and 74% of the atoms' spin on three W, one Cu and two Se, it has 5 Se at 2.37 to 2.54 Å, where W had 6 Se at 2.53 Å (of which 1 Se is now 3.25 Å away), and lies 0.5 Å off the site. At a charge of 0, with one unpaired electron and 64% of the atoms' spin on one Se, one Cu and three W, it has 5 Se at 2.38 to 2.56 Å, where W had 6 Se at 2.53 Å (of which 1 Se is now 3.27 Å away), and lies 0.5 Å off the site. At a charge of +1, it has 5 Se at 2.34 to 2.65 Å, where W had 6 Se at 2.53 Å (of which 1 Se is now 3.05 Å away), and lies 0.4 Å off the site.", "At a charge of 0 the defect can capture an electron from the conduction-band bottom, which frees 0.90 eV. The atoms then move, by 1.8 amu^½ Å in mass-weighted distance, and give 0.07 eV to phonons, so the emission peaks at 0.83 eV. They relax too little within the cell for the phonons' energy to be told from noise, but by a classical estimate the band is 0.14 eV wide at half its height at 300 K. As it came, that energy is 20 meV, for a Huang–Rhys factor of 3.3, which is only for information. The two states' parabolas cross 2.7 eV up, which is the classical barrier to capture without light. Any error in HSE06's gap passes into these energies. This isn't the light of a transition within Cu's own d or f shells, which wasn't calculated. With so little relaxation the barrier can't be told from noise either. In our tests of an earlier version of this method in GaN, emission peaks were 0.15 to 0.9 eV too low, or 4 to 26% of its gap. This capture's relaxation rests on one k-point in the first supercell, and has no usable check on more. ", "Each layer's mean position in its plane was held, since in a supercell one defect can make whole layers slide, as it couldn't in a large crystal. Where Cu has a partly filled d or f shell, its levels are less sure, since r²SCAN misplaces such a shell. The spin isn't settled, since in the first supercell, with three unpaired electrons the charge of 0 lies only about 0.03 eV higher than with one; and with no unpaired electrons the charge of −1 lies only about 0.07 eV higher than with two; and with one unpaired electron the charge of −2 lies only about 0.04 eV higher than with three.", "The size correction reaches 1.9 eV in the first supercell, so the energy at a charge of −4 is less sure. The level (+1/0) lies inside r²SCAN's own valence band, and would leave the gap if it moved with that edge to HSE06's.", "The chemical potentials rest on energies at 0 K in r²SCAN+rVV10, by our DFT code, of the elements, the host and any competing phases, each relaxed within its symmetry and searched for lower magnetic states in small cells. Those phases were picked from lists of known and predicted crystals by earlier calculations and learned potentials' estimates, so one may have been missed. Unmeasured cells that seem to be only the host with a little of the guest weren't counted.", "The formation energy depends only on the difference between the two chemical potentials, and other pairs may give the same."], "on HSE06": ["Our DFT code then relaxed the perfect cell and 16 of the defect's structures in HSE06, on the same lattice but without dispersion forces. The perfect cell's atoms moved by up to 0.01 Å, which gained 0.03 eV, and the defect's structures were given the same moves beforehand. The valence-band top and the gap of 1.51 eV are HSE06's by our DFT code for the crystal's own cell, whose atoms were relaxed likewise, but on a k-mesh and with its symmetry kept. That widened the gap by 0.01 eV.", "At each structure's end our DFT code searched for a lower electronic state, with the net spin free. The atoms were held in that search, so it can miss a state that is lower only once they have moved. For the states that count it found none more than 0.03 eV lower.", "At a charge of +1 the defect was also relaxed from the structure and spin that it has in DD-RSH-CAM, which gave no clearly lower state that it holds tightly. At a charge of 0 the defect was also relaxed from the structure and spin that it has in DD-RSH-CAM, which gave no clearly lower state that it holds tightly. At a charge of −2 the defect was also relaxed from the structure and spin that it has in DD-RSH-CAM, which gave no clearly lower state that it holds tightly. At a charge of −3 the defect was also relaxed from the structure and spin that it has in DD-RSH-CAM, which gave no clearly lower state that it holds tightly. At a charge of −4 the defect was also relaxed from the structure and spin that it has in DD-RSH-CAM, which gave no clearly lower state that it holds tightly.", "With r²SCAN+rVV10, VASP also relaxed the states that are stable or nearly so in a larger supercell, of 114 atoms whose images lie 14.4 Å apart, and corrected them likewise. That changed their energies by +0.27 eV at +1, +0.12 eV at 0, +0.05 eV at −1, +0.03 eV at −2 and −0.04 eV at −3. In that cell they and the perfect crystal were last relaxed with four k-points in place of one, which by itself changed their energies by up to 0.01 eV. HSE06 wasn't run in that cell, and its energies at those charges are given the same changes. A still larger cell might move a level by up to as much again, either way. Any other charge takes the change of the nearest one that was repeated.", "As the Fermi level rises through the gap, the defect's charge goes from +1 to 0, then −1, then −2, then −3. (+1/0) lies 0.03 eV above the valence-band top and 1.49 eV below the conduction-band bottom. (0/−1) lies 0.51 eV above the valence-band top and 1.01 eV below the conduction-band bottom. (−1/−2) lies 1.00 eV above the valence-band top and 0.51 eV below the conduction-band bottom. (−2/−3) lies 1.51 eV above the valence-band top and 0.00 eV below the conduction-band bottom.", "Counting from the valence-band top, the study from r²SCAN+rVV10's energies, in HSE06's gap of 1.50 eV on r²SCAN's structure, has (+1/0) at 0.13 eV; (0/−1) at 0.60 eV; (−1/−2) at 1.07 eV.", "At a charge of −3, with two unpaired electrons and 66% of the atoms' spin on one Cu, three W and two Se, it has 5 Se at 2.39 to 2.65 Å, where W had 6 Se at 2.52 Å (of which 1 Se is now 3.20 Å away), and lies 0.6 Å off the site. At a charge of −2, with three unpaired electrons, it has 5 Se at 2.39 to 2.66 Å, where W had 6 Se at 2.52 Å (of which 1 Se is now 3.17 Å away), and lies 0.5 Å off the site. At a charge of −1, with two unpaired electrons, it has 5 Se at 2.39 to 2.60 Å, where W had 6 Se at 2.52 Å (of which 1 Se is now 3.22 Å away), and lies 0.5 Å off the site. At a charge of 0, with one unpaired electron and 74% of the atoms' spin on four W, one Cu and two Se, it has 5 Se at 2.41 to 2.57 Å, where W had 6 Se at 2.52 Å (of which 1 Se is now 3.23 Å away), and lies 0.5 Å off the site. At a charge of +1, it has 5 Se at 2.34 to 2.67 Å, where W had 6 Se at 2.52 Å (of which 1 Se is now 3.05 Å away), and lies 0.4 Å off the site.", "The defect's own relaxation in HSE06 gained 0.02 eV at +1, 0.05 eV at 0, 0.05 eV at −1, 0.03 eV at −2, 0.04 eV at −3 and 0.05 eV at −4.", "At a charge of −2 the defect can capture a hole from the valence-band top, which frees 1.00 eV. The atoms then move, by 2.1 amu^½ Å in mass-weighted distance, and give 0.03 eV to phonons, so the emission peaks at 0.97 eV. They relax too little within the cell for the phonons' energy to be told from noise, but by a classical estimate the band is 0.09 eV wide at half its height at 300 K. As it came, that energy is 19 meV, for a Huang–Rhys factor of 1.4, which is only for information. The two states' parabolas cross 8.8 eV up, which is the classical barrier to capture without light. Any error in HSE06's gap passes into these energies. This isn't the light of a transition within Cu's own d or f shells, which wasn't calculated. With so little relaxation the barrier can't be told from noise either. This hybrid's light, as it's calculated here, wasn't checked against measurement. This capture's relaxation rests on one k-point in the first supercell, and has no usable check on more. ", "Each layer's mean position in its plane was held, since in a supercell one defect can make whole layers slide, as it couldn't in a large crystal. Where Cu has a partly filled d or f shell, its levels are less sure, since its starting structures and spins come from semilocal functionals, and a hybrid too can misplace such a shell. That near the conduction-band bottom, and at so high a charge, (−2/−3) may not lie in the gap at all, given the error of the correction for the cell's size.", "The level (+1/0) lies so near the valence-band top that the charge +1 may not be stable."], "on DD-RSH-CAM": ["Our DFT code then relaxed the perfect cell and 15 of the defect's structures in DD-RSH-CAM, on the same lattice but without dispersion forces. The perfect cell's atoms moved by up to 0.01 Å, which gained 0.02 eV, and the defect's structures were given the same moves beforehand. The valence-band top and the gap of 1.51 eV are DD-RSH-CAM's by our DFT code for the crystal's own cell, whose atoms were relaxed likewise, but on a k-mesh and with its symmetry kept. That widened the gap by 0.01 eV. DD-RSH-CAM's share of exact exchange falls from 100% at short range to 8% at long range, which is the inverse of the crystal's electronic permittivity, and is half way between at 0.4 Å. Where a band edge is made of d levels whose shell isn't full, DD-RSH-CAM's gap can be far too wide: by 1 to 3 eV in the monoxides from MnO to NiO (Liu et al., 2020, J. Phys.: Condens. Matter 32, 015502). In our tests it is 0.7 eV too wide in TiO₂, whose shell is empty, and in LiCoO₂, whose cobalt has no moment, it is 6.5 eV where HSE06 gives 4.2.", "At each structure's end our DFT code searched for a lower electronic state, with the net spin free. The atoms were held in that search, so it can miss a state that is lower only once they have moved. At a charge of +1 the state that counts is that search's, with opposed moments and no net spin, and lies 0.07 eV below the state with no net spin from which the search began, which is part of its gain on relaxing.", "At a charge of +1 the defect was also relaxed from the structure and spin that it has in HSE06, which gave no clearly lower state that it holds tightly. At a charge of 0 the defect was also relaxed from the structure and spin that it has in HSE06, which gave no clearly lower state that it holds tightly. At a charge of −2 the defect was also relaxed from the structure and spin that it has in HSE06, which gave no clearly lower state that it holds tightly. At a charge of −3 the defect was also relaxed from the structure and spin that it has in HSE06, which gave no clearly lower state that it holds tightly.", "With r²SCAN+rVV10, VASP also relaxed the states that are stable or nearly so in a larger supercell, of 114 atoms whose images lie 14.4 Å apart, and corrected them likewise. That changed their energies by +0.27 eV at +1, +0.12 eV at 0, +0.05 eV at −1, +0.03 eV at −2 and −0.04 eV at −3. In that cell they and the perfect crystal were last relaxed with four k-points in place of one, which by itself changed their energies by up to 0.01 eV. DD-RSH-CAM wasn't run in that cell, and its energies at those charges are given the same changes. A still larger cell might move a level by up to as much again, either way. Any other charge takes the change of the nearest one that was repeated.", "As the Fermi level rises through the gap, the defect's charge goes from 0 to −1, then −2, then −3. (0/−1) lies 0.49 eV above the valence-band top and 1.02 eV below the conduction-band bottom. (−1/−2) lies 0.96 eV above the valence-band top and 0.55 eV below the conduction-band bottom. (−2/−3) lies 1.48 eV above the valence-band top and 0.03 eV below the conduction-band bottom. No positive state was found to be stable in the gap (though the crossing (+1/0) lies only 0.08 eV inside the valence band).", "Counting from the valence-band top, the study from r²SCAN+rVV10's energies, in HSE06's gap of 1.5 eV, has (+1/0) at 0.13 eV; (0/−1) at 0.60 eV; (−1/−2) at 1.07 eV. That puts (+1/0) 1.38 eV, (0/−1) 0.90 eV and (−1/−2) 0.43 eV below HSE06's conduction-band bottom.", "At a charge of −3, with two unpaired electrons and 57% of the atoms' spin on one Cu and two W, it has 6 Se at 2.42 to 2.84 Å, where W had 6 Se at 2.52 Å, and lies 0.4 Å off the site. At a charge of −2, with three unpaired electrons and 61% of the atoms' spin on one Cu and four W, it has 6 Se at 2.43 to 2.89 Å, where W had 6 Se at 2.52 Å, and lies 0.3 Å off the site. At a charge of −1, with two unpaired electrons and 64% of the atoms' spin on one Cu and four W, it has 5 Se at 2.43 to 2.70 Å, where W had 6 Se at 2.52 Å (of which 1 Se is now 2.99 Å away), and lies 0.4 Å off the site. At a charge of 0, with one unpaired electron and 31% of the atoms' spin on one Cu, it has 5 Se at 2.43 to 2.70 Å, where W had 6 Se at 2.52 Å (of which 1 Se is now 2.99 Å away), and lies 0.3 Å off the site.", "The defect's own relaxation in DD-RSH-CAM gained 0.09 eV at +1, 0.16 eV at 0, 0.14 eV at −1, 0.12 eV at −2, 0.16 eV at −3 and 0.14 eV at −4.", "At a charge of −2 the defect can capture a hole from the valence-band top, which frees 0.96 eV. The atoms then move, by 1.6 amu^½ Å in mass-weighted distance, and give 0.01 eV to phonons, so the emission peaks at 0.95 eV. They relax too little within the cell for the phonons' energy to be told from noise, but by a classical estimate the band is 0.06 eV wide at half its height at 300 K. As it came, that energy is 21 meV, for a Huang–Rhys factor of 0.6, which is only for information. The two states' parabolas cross 17.1 eV up, which is the classical barrier to capture without light. Any error in DD-RSH-CAM's gap passes into these energies. This isn't the light of a transition within Cu's own d or f shells, which wasn't calculated. With so little relaxation the barrier can't be told from noise either. This hybrid's light, as it's calculated here, wasn't checked against measurement. This capture's relaxation rests on one k-point in the first supercell, and has no usable check on more. ", "Each layer's mean position in its plane was held, since in a supercell one defect can make whole layers slide, as it couldn't in a large crystal. Where Cu has a partly filled d or f shell, its levels are less sure, since its starting structures and spins come from semilocal functionals, and a hybrid too can misplace such a shell. That near the conduction-band bottom, and at so high a charge, (−2/−3) may not lie in the gap at all, given the error of the correction for the cell's size."]}, "run_times": ["HSE06 single point, with a search for lower states, in our DFT code (54 atoms): 324 s on 8 vCPUs (AMD EPYC).", "HSE06 relaxation, with a search for lower states, in our DFT code, 16 runs (54 atoms): 204 to 6,152 s each on 8 vCPUs (AMD EPYC, Intel Xeon).", "HSE06 band edges of the host in our DFT code, 2 runs (6 atoms): 7 to 9 s each on 16 vCPUs (AMD EPYC).", "HSE06 relaxation of the host's own cell in our DFT code (6 atoms): 26 s on 8 vCPUs (Intel Xeon).", "DD-RSH-CAM single point, with a search for lower states, in our DFT code (54 atoms): 507 s on 8 vCPUs (AMD EPYC).", "DD-RSH-CAM relaxation, with a search for lower states, in our DFT code, 16 runs (54 atoms): 276 to 8,044 s each on 8 vCPUs (AMD EPYC, Intel Xeon).", "DD-RSH-CAM band edges of the host in our DFT code, 2 runs (6 atoms): 6 to 12 s each on 16 vCPUs (AMD EPYC).", "DD-RSH-CAM relaxation of the host's own cell in our DFT code (6 atoms): 17 s on 8 vCPUs (Intel Xeon).", "HSE06 relaxation, with a search for lower states, in our DFT code (54 atoms): 22 s on one H100.", "HSE06 single point, with a search for lower states, in our DFT code (54 atoms): 25 s on one H100.", "DD-RSH-CAM single point, with a search for lower states, in our DFT code (54 atoms): 67 s on one H100.", "HSE06 single point of a reference in our DFT code, 2 runs (1 atoms): 14 to 29 s each on 8 vCPUs (AMD EPYC, Intel Xeon).", "r²SCAN+rVV10 single point, with a search for lower states, in our DFT code, 5 runs (54 atoms): 150 to 572 s each on 8 vCPUs (AMD EPYC, Intel Xeon).", "r²SCAN+rVV10 single point of a reference in our DFT code, 2 runs (1 atoms): 3 s each on 8 vCPUs (AMD EPYC).", "G₀W₀ of the host in our DFT code (6 atoms): 12 s on 16 vCPUs (AMD EPYC).", "G₀W₀ of a doped supercell in our DFT code (54 atoms): 98 s on 16 vCPUs (Intel Xeon)."]}